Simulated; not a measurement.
{"material": "amorphous Ni₆₃Ti₂₁P₁₆", "nominal_atomic_percent": {"Ni": 63.0, "P": 16.0, "Ti": 21.0}, "how_its_cells_were_made": "The learned potential PET-MAD-S 1.6 cooled 6 melts of about 100 atoms (starting temperature 1600 to 1800 K) at 18 to 20 K/ps, with its pressure corrected to DFT's, to 45% of their starting temperature, and then to 300 K in a few ps. VASP, in r²SCAN at one k-point, without spin, then relaxed each glass's atoms and volume at 0 K. So fast a quench leaves more disorder than a real glass has, and the composition may really crystallise or unmix.", "cell": "Number 3 of 6. One cell's values scatter about the glass's.", "atoms_in_the_cell": {"Ni": 63, "P": 16, "Ti": 21}, "structure": {"method": "A learned potential's quench, relaxed in r²SCAN by VASP.", "cubic_cell_side_angstrom": 10.573, "positions_angstrom": {"Ni": [[6.69, 10.02, 10.22], [9.43, 5.9, 4.37], [4.8, 3.92, 9.94], [8.18, 10.48, 6.25], [4.39, 3.79, 3.66], [2.17, 6.84, 2.38], [6.97, 0.97, 4.29], [8.4, 9.76, 8.7], [0.6, 10.03, 3.95], [5.94, 5.73, 3.45], [10.24, 6.0, 6.8], [1.26, 2.51, 1.35], [10.52, 2.22, 9.92], [10.56, 4.61, 0.46], [4.97, 10.28, 3.67], [3.07, 5.69, 0.26], [0.02, 7.98, 5.48], [6.1, 6.65, 7.46], [3.98, 8.13, 7.36], [10.5, 0.97, 5.94], [6.76, 3.31, 8.51], [3.75, 5.41, 8.22], [6.02, 3.94, 1.73], [5.8, 6.1, 0.83], [7.31, 5.53, 5.59], [1.21, 5.83, 9.02], [5.78, 7.59, 5.28], [9.94, 3.93, 8.11], [0.88, 1.96, 3.86], [6.36, 0.78, 8.28], [10.16, 9.54, 7.25], [7.82, 4.76, 10.42], [2.23, 10.44, 0.45], [3.39, 8.26, 0.59], [4.69, 10.43, 1.2], [8.45, 1.0, 10.56], [1.15, 5.87, 4.64], [10.04, 7.84, 8.84], [6.92, 2.16, 6.41], [9.0, 2.32, 4.55], [8.05, 5.47, 7.92], [9.21, 6.75, 0.73], [2.74, 9.36, 2.73], [3.63, 3.35, 1.3], [4.97, 7.34, 9.47], [3.04, 4.49, 5.7], [2.2, 1.07, 8.9], [2.91, 0.41, 4.71], [3.66, 8.76, 5.08], [7.35, 7.81, 1.91], [10.02, 3.7, 2.81], [3.59, 6.36, 4.27], [2.34, 1.89, 6.55], [1.77, 4.07, 7.54], [6.23, 8.97, 7.97], [4.76, 1.92, 5.34], [5.44, 4.18, 6.35], [1.91, 9.11, 8.69], [7.33, 9.12, 4.18], [7.82, 2.32, 2.27], [5.44, 1.81, 2.62], [9.04, 9.19, 0.55], [3.83, 0.07, 7.12]], "P": [[3.63, 1.61, 10.48], [7.59, 7.04, 4.02], [0.59, 9.63, 1.62], [5.67, 8.44, 0.62], [2.8, 2.65, 4.62], [9.02, 0.03, 4.2], [9.64, 5.79, 9.35], [6.11, 5.38, 9.19], [0.07, 5.92, 2.41], [2.84, 7.26, 9.21], [8.94, 3.05, 0.61], [8.39, 3.79, 6.43], [4.42, 6.14, 6.21], [0.6, 2.1, 7.8], [1.82, 8.04, 4.27], [4.11, 5.46, 2.18]], "Ti": [[7.59, 7.53, 9.68], [4.3, 9.96, 9.37], [8.1, 5.2, 2.25], [1.66, 9.85, 6.36], [6.75, 3.41, 4.26], [7.13, 10.4, 2.07], [8.74, 1.59, 8.02], [9.96, 1.08, 2.08], [3.01, 1.27, 2.47], [4.49, 2.39, 7.92], [8.21, 7.91, 6.61], [2.12, 3.58, 9.8], [9.62, 8.21, 2.97], [1.92, 6.81, 6.76], [0.31, 3.7, 5.58], [0.04, 10.35, 9.67], [4.87, 8.06, 2.86], [1.91, 4.28, 2.87], [6.13, 1.94, 0.12], [5.74, 10.15, 5.95], [0.92, 7.56, 0.41]]}}, "density": {"method": "The volume that VASP's r²SCAN gave after the learned potential's quench.", "known_error": "Against 31 measured amorphous metals it was 3% high on average, and its root-mean-square error in a change was 9%.", "g_per_cm3": 7.3}, "resistivity": {"method": "Calculated by the Kubo–Greenwood formula, in r²SCAN without spin, by our plane-wave PAW DFT code, at 500 eV on a shifted 3×3×3 mesh. The formula's delta function is broadened to a half-width of 0.1 eV at 1/e of its height. The conductivity is averaged over the axes. The structure is VASP's relaxed one, with no thermal motion, so the temperature enters only by the Fermi function. Spin–orbit coupling, localisation beyond the cell, and a real sample's impurities, voids and surfaces are left out.", "known_error": "It narrowly missed our bar on 93 measured amorphous metals with under 40% of Mn, Fe and Co. It was about 10% low on average, and the root-mean-square error of the logarithm was 26% (32% among films), against 53% for one constant. By a split made afterwards, the 71 that are based on transition metals give 21% against 28%, with 83% of clearly different pairs in the right order, where our bar is 85%. All ten that measure over 300 µΩ cm came out at 0.4 to 0.7 of that. Only one of the 93 held nitrogen, and none was a boride or phosphide of an early transition metal.", "at_300_k_microohm_cm": 209.0, "at_other_broadenings_microohm_cm": {"0.05 eV": 214.0, "0.2 eV": 216.0, "0.4 eV": 203.0}, "notes_on_the_results": {"cautions": ["The ten checked alloys that were calculated at over 200 µΩ cm came out at 0.5 to 1.4 of their measured values, and mostly too low."]}}, "density_of_states": {"method": "Our sums over the same levels, in r²SCAN without spin, by our plane-wave PAW DFT code, each broadened by exp(−x²/s²) with s = 0.15 eV, and counting both spins.", "known_error": "It wasn't checked against measurements. A measured Sommerfeld coefficient is larger than the bare one, by the electrons' coupling to vibrations and spins.", "at_the_fermi_level_per_ev_and_atom": 0.61}, "run_times": ["r²SCAN ground state and Kubo–Greenwood sums in our DFT code (100 atoms): 207 s on 16 vCPUs (AMD EPYC)."]}